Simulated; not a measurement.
{"formula": "FePt5Sb", "space_group": "P4/mmm", "property": "orbital make-up of the electronic states", "method": {"name": "r²SCAN, with Löwdin's projections of the states", "program": "our DFT code", "known_error": "In our tests on 61 crystals, our DFT code and VASP agreed within 0.05 eV on a centre and 1 point on a share nine times in ten, but another choice of orbitals often changes a share by 10 to 60% of itself, and typically moves a centre by 0.1 eV, or by 0.3 for an early metal's d and 0.7 for a metal's p."}, "notes": ["Our DFT code projects the states on free atoms' orbitals, made orthogonal by Löwdin's method, and our own script averages over energy, so counts and shares are approximate.", "A shell's centre is the mean energy of the middle 80% of its filled states, over all its element's atoms, and its marks are the means around their 10% and 90% points. Its count includes its share of the bonds, so a formally empty shell has one too.", "Energies are from the Fermi level, and states are counted down to −12 eV, or −17 for Sb 5s and Sb 5p. A shell may have gaps between its marks, so its centre is a mean and needn't be a level. Weight in a distant band can pull a mark far out, and the centre too.", "Densities of states are of both spins, and are converged to about 5%, except beside narrow peaks and in dips. Those at the Fermi level are averaged over about 0.1 eV, so beside a steep edge they take in its tail.", "The rest of the states lies in shells that aren't named, such as most elements' outer s, or in no orbital, as between the atoms. Most metals' empty p shells aren't projected on, so their neighbours' counts and shares take in part of that weight.", "These states are calculated without spin–orbit coupling, which would split Pt 5d and Sb 5p.", "The remaining notes are on the crystal's structure and ground state.", "r²SCAN can give a metal moments that are too large, or that the real one lacks, and can choose the wrong order."], "structure": {"cell": {"a": 3.941, "c": 7.527}, "sites": [["Fe", "1a", 0, 0, 0], ["Pt", "1c", 0.5, 0.5, 0], ["Pt", "4i", 0, 0.5, 0.2538], ["Sb", "1d", 0.5, 0.5, 0.5]], "relaxed_in": "r²SCAN", "starting_structure": "a calculated one from the Alexandria database"}, "values": {"filled_shells": {"Fe 3d": {"electrons_per_atom": 6.3, "centre_eV": -4.34, "lower_mark_eV": -6.2, "upper_mark_eV": -1.5}, "Pt 5d": {"electrons_per_atom": 9.0, "centre_eV": -3.62, "lower_mark_eV": -6.1, "upper_mark_eV": -1.4}, "Sb 5s": {"electrons_per_atom": 1.6, "centre_eV": -10.71, "lower_mark_eV": -12.1, "upper_mark_eV": -4.0}, "Sb 5p": {"electrons_per_atom": 3.3, "centre_eV": -4.83, "lower_mark_eV": -7.5, "upper_mark_eV": -1.3}}, "states_at_the_fermi_level_per_eV_per_atom": 0.31, "mean_states_per_eV_per_atom_in_ranges_from_the_fermi_level": {"−1.5 to 0 eV": 0.66, "−0.3 to 0 eV": 0.27, "0 to 0.3 eV": 0.49, "0 to 1.5 eV": 0.71}, "shares_at_the_fermi_level_percent": {"Pt 5d": 49, "Fe 3d": 32, "Sb 5p": 5, "Sb 5s": 1, "the rest": 13}, "states_at_the_fermi_level_per_eV_per_atom_of_its_element": {"Fe 3d": 0.68, "Pt 5d": 0.21, "Sb 5s": 0.024, "Sb 5p": 0.11}}, "ground_state": {"method": "r²SCAN", "program": "our DFT code", "energy_above_hull_meV_per_atom": 0, "magnetic_order": "antiferromagnetic"}, "notes_on_the_results": {"notes": ["Within 1.5 eV of the Fermi level the density of states, per eV and atom and averaged over about 0.1 eV, is highest (1.28) at +0.70 eV. It stays above half of that from +0.28 to +1.03 eV. Within 1.5 eV of the Fermi level it is lowest (0.26) at −0.15 eV."]}, "run_times": {"this_property": ["Our DFT code, r²SCAN single point with density of states (14 atoms, 243 k-points, 1,445-point k-mesh for the density of states, spin-polarised): 36 s on 16 vCPUs (AMD EPYC)."]}}